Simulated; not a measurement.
{"subject": "A step of wet etching: the Si–O bond of Si(OH)₃–OSi(OH)₃, attacked in water by water, helped by acetic acid, with 3 further water molecules", "context": "The cluster is a free molecule that stands for one site of SiO₂, with no lattice to hold it. The etchant is met in etchants and developers with acetic acid. Clusters and etchants are crossed systematically, so this needn't be a workable etch, and one step's rate isn't a film's etch rate.", "cluster_smiles": "O[Si](O)(O)[O:2][Si:1](O)(O)O", "etchant_smiles": "[OH2:3].CC(O)=O", "numbered_atoms": "1 is the centre, 2 leaves it, and 3 or an atom like it attacks. Protons on N, O, S and halogens are free to move, so the names are of the starting forms.", "total_charge": 0, "method": {"search": "A learned potential (OrbMol-v2), with a correction for the solvent that we fitted to DFT, searched at random for the complexes, intermediates and saddles, with protons passing directly or by way of the other molecules. It kept only paths on which the named etchant breaks the named bond, though a water may bind the centre too, and which leave the cluster's other bonds whole. So an attack by another of the molecules, on another bond or on a capping group may be faster. Most of that search ran on a quicker network that we taught to copy the potential, which then refined the lowest. All structures are closed shells, so no path by way of radicals, or of the solid's own electrons and holes, was searched.", "structures_and_vibrations": "B3LYP-D4 in PySCF, in a C-PCM continuum of water with SMD's radii (but at least 2 Å for metals), then converged the lowest candidates, followed each saddle downhill to both its ends by relaxations in short steps, and gave the vibrations, by differences of its forces. Its basis is def2-SVP on H to F, and def2-TZVP on heavier atoms without the main groups' f functions, with diffuse functions on N, chalcogens and halogens. Every structure, vibration and energy here is from DFT or beyond. ", "energies": "Final energies are single points by PySCF, in the def2-TZVPD basis with density fitting, in SMD's continuum of water at 25 °C, with SMD18's radii for Br and I and at least 2 Å for each metal. Elements past Kr have def2's scalar-relativistic core potentials, and there is no other relativity, no spin–orbit coupling and no counterpoise correction. The second continuum is C-PCM, with 1.2 times the van der Waals radii (1.32 Å for H, and at least 2.4 Å for metals) and no surface tensions. The values in a vacuum are on the same structures. There most ions with two or more negative charges don't bind their last electrons, which only the basis holds in. CCSD(T) is a composite estimate of its basis limit in a vacuum, with ωB97M-V's solvation energy added: Hartree–Fock in quadruple zeta, MP2's correlation extrapolated from triple and quadruple zeta (both by PySCF), and Psi4's DLPNO-CCSD(T) less its local MP2 in triple zeta, with its normal cut-offs, but for a tight one on pairs and looser ones on triples. The bases are jun-cc-pV(n+d)Z for H, B to F and Al to Cl, cc-pwCVnZ for the d block, and aug-cc-pwCVnZ less its highest diffuse shell for the heavier p block, with core potentials from Cu on. The d block's outer cores and the heavier p block's d shells are correlated, and other cores are frozen. On 14 small reactions of ours, the local approximation was 0.014 eV (0.6% of their mean size) from canonical CCSD(T) on average, and at most 0.04 eV (3%), and bound every complex a little too weakly.", "charges_and_bond_orders": "Charges, Wiberg's bond orders (both in intrinsic atomic orbitals) and frontier levels are ωB97M-V's in SMD. Atoms are numbered by their lines in that point's own structure, and angles are in degrees.", "free_energies": "A free energy adds to each method's energy the zero-point and thermal terms of a rigid rotor and harmonic oscillator, with Grimme's free-rotor entropy for soft modes, at 1 mol/L. Each state is the lowest arrangement that was found for it, with no symmetry number or entropy of conformers, so values are for one bond. Changes of conformer and of hydrogen bonds, the moves of protons away from an intermediate's centre or within the reactants' and products' complexes, and a metal's uptake of water are all taken to be fast.", "barriers_and_rates": "The barrier is the largest rise in free energy along the path, from the separate reactants, their complex, or any intermediate that is reached before that rise's top. B3LYP-D4, with estimated thermal terms, judges which minima off the path are so reached. But where such a minimum seemed deep enough to raise the barrier, and its way in lay within about 30 kJ/mol of that top, ωB97M-V at 25 °C settles it for all methods. Every method's barrier is along the path that is lowest by ωB97M-V, which needn't be its own lowest. Rates are Eyring's, with no tunnelling or recrossing. The continuum is that of pure water at 25 °C at every temperature, which is a rough stand-in for a hot or concentrated bath, and its own entropy is counted in the energy. Bringing molecules together costs a gas's entropy here, so a barrier from the separate reactants probably grows too fast with temperature, by roughly 15 kJ/mol in 100 K, and these rates give no reliable activation energy."}, "known_errors": "These calculations missed their check against measurements, in every method. On 31 measured rates of molecules in water, ωB97M-V's barriers are 13 kJ/mol (17%) off on average, which is over a hundredfold in rate. It orders 49 of 53 clearly different pairs of molecules' rates rightly, but its differences are about as far off as the measured ones are large. Against 19 etch rates of Si, Ge and their compounds, each taken as one site's barrier, it's 27 kJ/mol (30%) off, and orders only 16 of 21 clear pairs rightly, so it doesn't predict selectivities. Its 22 activation energies are 30 kJ/mol (51%) too low on average. No molecule tested an oxidation, fluoride's attack on Si, or any bond of Si or Ge but Si–O, and nothing tested HfO₂, ZrO₂, a low-k film or any III–V compound but AlN. For Si–O bonds, ωB97M-V's barriers are 13 kJ/mol (19%) too high on average for four methylsiloxanes with H₃O⁺ and OH⁻, but 30 (30%) too low against six etch rates of silica. Water's own path also runs in such a bath, so a barrier above water's doesn't mean that this etchant slows the step. In our own tests, three new searches in place of the one, with an earlier and less thorough way of following them up, moved 102 barriers by 4 kJ/mol (6%) on average, 13 of them by over 10, and by at most 26. Converging and vibrating the structures again in a triple-zeta basis on every atom moved 21 smaller cases' barriers by 1.2 kJ/mol (1.4%) on average, and by at most 4. The forces leave out the grid's response. Adding it, on a finer grid, moved 34 structures' free energies by 0.3 kJ/mol on average (0.4% of a typical barrier), and by at most 3.", "separate_reactants": {"about": "The zero of every level is the cluster alone at 1 mol/L, and the etchant together with its waters at 1 mol/L, each in the continuum. The etchant's waters are arranged as in a further search, for forms with fewer hydrogen bonds, whose softer vibrations lower the free energy. ", "cluster": {"centre": "Si6", "centre's_charge": 1.98, "centre's_neighbours": [{"atoms": "Si6–O5", "group": "O(Si), which leaves", "length_ang": 1.624, "bond_order": 0.7, "charge": -1.03, "hydrogen_bonds_accepted": 0}, {"atoms": "Si6–O7", "group": "OH", "length_ang": 1.631, "bond_order": 0.75, "charge": -0.92, "hydrogen_bonds_accepted": 0, "angle_from_the_leaving_atom": 113}, {"atoms": "Si6–O8", "group": "OH", "length_ang": 1.633, "bond_order": 0.75, "charge": -0.92, "hydrogen_bonds_accepted": 0, "angle_from_the_leaving_atom": 106}, {"atoms": "Si6–O9", "group": "OH", "length_ang": 1.634, "bond_order": 0.76, "charge": -0.92, "hydrogen_bonds_accepted": 0, "angle_from_the_leaving_atom": 110}], "highest_filled_eV": -11.518, "lowest_empty_eV": 0.468}, "etchant_with_its_waters": {"molecules": "C₂H₄O₂ + 4 H₂O", "highest_filled_eV": -10.804, "imaginary_modes_counted_as_real_per_cm": ["11i"]}}, "mechanism": "associative: the centre takes a new group, and the bond breaks afterwards", "lowest_path_found": [{"point": "the reactants' complex", "molecules": "Si₂H₆O₇ + C₂H₄O₂ + 4 H₂O", "free_energy_at_25_C_kJ_per_mol": {"ωB97M-V": 8.0, "PBE0-D3(BJ)": 2.0, "r²SCAN-D4": -0.9, "LC-ωPBE-D3(BJ)": 12.4, "ωB97M-V in C-PCM": 9.8}, "energy_without_thermal_terms_by_ωB97M-V_kJ_per_mol": -81.7, "centre": "Si6", "centre's_charge": 1.95, "centre's_neighbours": [{"atoms": "Si6–O5", "group": "O(Si), which leaves", "length_ang": 1.63, "bond_order": 0.7, "charge": -1.03, "hydrogen_bonds_accepted": 0}, {"atoms": "Si6–O7", "group": "OH", "length_ang": 1.641, "bond_order": 0.73, "charge": -0.91, "hydrogen_bonds_accepted": 1, "angle_from_the_leaving_atom": 110}, {"atoms": "Si6–O8", "group": "OH", "length_ang": 1.626, "bond_order": 0.78, "charge": -0.93, "hydrogen_bonds_accepted": 0, "angle_from_the_leaving_atom": 110}, {"atoms": "Si6–O9", "group": "OH", "length_ang": 1.633, "bond_order": 0.76, "charge": -0.92, "hydrogen_bonds_accepted": 0, "angle_from_the_leaving_atom": 110}]}, {"point": "saddle 1", "what": "Between the two ends of its descents, Si6–O16 forms, H32 moves from O16 to O15 and H34 moves from O15 to O17.", "unstable_mode_per_cm": "471i", "that_mode_mostly_changes": ["O17–H34", "O15–H34"], "free_energy_at_25_C_kJ_per_mol": {"ωB97M-V": 81.6, "PBE0-D3(BJ)": 71.1, "r²SCAN-D4": 62.6, "LC-ωPBE-D3(BJ)": 78.8, "ωB97M-V in C-PCM": 85.7}, "energy_without_thermal_terms_by_ωB97M-V_kJ_per_mol": 1.1, "centre": "Si6", "centre's_charge": 1.87, "centre's_neighbours": [{"atoms": "Si6–O5", "group": "O(Si), which leaves", "length_ang": 1.742, "bond_order": 0.55, "charge": -1.04, "hydrogen_bonds_accepted": 0}, {"atoms": "Si6–O7", "group": "OH", "length_ang": 1.694, "bond_order": 0.67, "charge": -0.89, "hydrogen_bonds_accepted": 1, "angle_from_the_leaving_atom": 94}, {"atoms": "Si6–O8", "group": "OH", "length_ang": 1.704, "bond_order": 0.63, "charge": -0.85, "hydrogen_bonds_accepted": 1, "angle_from_the_leaving_atom": 88}, {"atoms": "Si6–O9", "group": "OH", "length_ang": 1.682, "bond_order": 0.7, "charge": -0.92, "hydrogen_bonds_accepted": 0, "angle_from_the_leaving_atom": 90}, {"atoms": "Si6–O16", "group": "OH", "length_ang": 1.809, "bond_order": 0.51, "charge": -0.87, "hydrogen_bonds_accepted": 1, "angle_from_the_leaving_atom": 176}], "other_changing_bonds": [{"atoms": "O15–H32", "length_ang": 1.051, "bond_order": 0.61}, {"atoms": "O15–H34", "length_ang": 1.163, "bond_order": 0.47}, {"atoms": "O16–H32", "length_ang": 1.457, "bond_order": 0.23}, {"atoms": "O17–H34", "length_ang": 1.258, "bond_order": 0.38}]}, {"point": "intermediate 1", "what": "an adduct", "molecules": "Si₂H₇O₈⁻ + C₂H₄O₂ + H₃O⁺ + 2 H₂O", "free_energy_at_25_C_kJ_per_mol": {"ωB97M-V": 73.6, "PBE0-D3(BJ)": 68.6, "r²SCAN-D4": 59.9, "LC-ωPBE-D3(BJ)": 74.1, "ωB97M-V in C-PCM": 76.9}, "energy_without_thermal_terms_by_ωB97M-V_kJ_per_mol": -20.1, "centre": "Si6", "centre's_charge": 1.87, "centre's_neighbours": [{"atoms": "Si6–O5", "group": "O(Si), which leaves", "length_ang": 1.79, "bond_order": 0.49, "charge": -1.0, "hydrogen_bonds_accepted": 1}, {"atoms": "Si6–O7", "group": "OH", "length_ang": 1.691, "bond_order": 0.66, "charge": -0.88, "hydrogen_bonds_accepted": 1, "angle_from_the_leaving_atom": 88}, {"atoms": "Si6–O8", "group": "OH", "length_ang": 1.69, "bond_order": 0.68, "charge": -0.9, "hydrogen_bonds_accepted": 1, "angle_from_the_leaving_atom": 89}, {"atoms": "Si6–O9", "group": "OH", "length_ang": 1.748, "bond_order": 0.61, "charge": -0.96, "hydrogen_bonds_accepted": 0, "angle_from_the_leaving_atom": 176}, {"atoms": "Si6–O16", "group": "OH", "length_ang": 1.711, "bond_order": 0.62, "charge": -0.84, "hydrogen_bonds_accepted": 1, "angle_from_the_leaving_atom": 86}]}, {"point": "saddle 2", "what": "Between the two ends of its descents, H25 moves from O10 to O14 and H29 moves from O13 to O5.", "unstable_mode_per_cm": "192i", "that_mode_mostly_changes": ["O13–H29", "O5–H29"], "free_energy_at_25_C_kJ_per_mol": {"ωB97M-V": 90.8, "PBE0-D3(BJ)": 83.1, "r²SCAN-D4": 71.7, "LC-ωPBE-D3(BJ)": 89.5, "ωB97M-V in C-PCM": 92.7}, "energy_without_thermal_terms_by_ωB97M-V_kJ_per_mol": 3.8, "centre": "Si6", "centre's_charge": 1.88, "centre's_neighbours": [{"atoms": "Si6–O5", "group": "OH(Si), which leaves", "length_ang": 1.905, "bond_order": 0.39, "charge": -0.89, "hydrogen_bonds_accepted": 0}, {"atoms": "Si6–O7", "group": "OH", "length_ang": 1.691, "bond_order": 0.66, "charge": -0.87, "hydrogen_bonds_accepted": 2, "angle_from_the_leaving_atom": 85}, {"atoms": "Si6–O8", "group": "OH", "length_ang": 1.688, "bond_order": 0.66, "charge": -0.86, "hydrogen_bonds_accepted": 1, "angle_from_the_leaving_atom": 84}, {"atoms": "Si6–O9", "group": "OH", "length_ang": 1.716, "bond_order": 0.65, "charge": -0.94, "hydrogen_bonds_accepted": 0, "angle_from_the_leaving_atom": 178}, {"atoms": "Si6–O16", "group": "OH", "length_ang": 1.674, "bond_order": 0.69, "charge": -0.87, "hydrogen_bonds_accepted": 1, "angle_from_the_leaving_atom": 85}], "other_changing_bonds": [{"atoms": "O5–H29", "length_ang": 1.117, "bond_order": 0.5}, {"atoms": "O10–H25", "length_ang": 1.077, "bond_order": 0.56}, {"atoms": "O13–H29", "length_ang": 1.325, "bond_order": 0.32}, {"atoms": "O14–H25", "length_ang": 1.396, "bond_order": 0.27}]}, {"point": "intermediate 2", "what": "an adduct", "molecules": "Si₂H₈O₈ + C₂H₄O₂ + 3 H₂O", "free_energy_at_25_C_kJ_per_mol": {"ωB97M-V": 74.3, "PBE0-D3(BJ)": 75.2, "r²SCAN-D4": 67.0, "LC-ωPBE-D3(BJ)": 78.8, "ωB97M-V in C-PCM": 68.8}, "energy_without_thermal_terms_by_ωB97M-V_kJ_per_mol": -16.6, "centre": "Si6", "centre's_charge": 1.89, "centre's_neighbours": [{"atoms": "Si6–O5", "group": "OH(Si), which leaves", "length_ang": 2.006, "bond_order": 0.32, "charge": -0.85, "hydrogen_bonds_accepted": 0}, {"atoms": "Si6–O7", "group": "OH", "length_ang": 1.683, "bond_order": 0.67, "charge": -0.87, "hydrogen_bonds_accepted": 2, "angle_from_the_leaving_atom": 83}, {"atoms": "Si6–O8", "group": "OH", "length_ang": 1.67, "bond_order": 0.69, "charge": -0.88, "hydrogen_bonds_accepted": 1, "angle_from_the_leaving_atom": 82}, {"atoms": "Si6–O9", "group": "OH", "length_ang": 1.701, "bond_order": 0.67, "charge": -0.94, "hydrogen_bonds_accepted": 0, "angle_from_the_leaving_atom": 178}, {"atoms": "Si6–O16", "group": "OH", "length_ang": 1.667, "bond_order": 0.7, "charge": -0.87, "hydrogen_bonds_accepted": 1, "angle_from_the_leaving_atom": 84}], "imaginary_modes_counted_as_real_per_cm": ["34i"]}, {"point": "saddle 3", "what": "Between the two ends of its descents, Si6–O5 breaks.", "unstable_mode_per_cm": "114i", "that_mode_mostly_changes": ["O5–Si6"], "free_energy_at_25_C_kJ_per_mol": {"ωB97M-V": 73.3, "PBE0-D3(BJ)": 76.8, "r²SCAN-D4": 68.4, "LC-ωPBE-D3(BJ)": 80.6, "ωB97M-V in C-PCM": 68.3}, "energy_without_thermal_terms_by_ωB97M-V_kJ_per_mol": -15.4, "note": "By ωB97M-V, with the thermal terms, it lies under a neighbouring minimum, and so is no barrier from that side.", "centre": "Si6", "centre's_charge": 1.91, "centre's_neighbours": [{"atoms": "Si6–O5", "group": "OH(Si), which leaves", "length_ang": 2.237, "bond_order": 0.21, "charge": -0.86, "hydrogen_bonds_accepted": 0}, {"atoms": "Si6–O7", "group": "OH", "length_ang": 1.654, "bond_order": 0.71, "charge": -0.88, "hydrogen_bonds_accepted": 1, "angle_from_the_leaving_atom": 78}, {"atoms": "Si6–O8", "group": "OH", "length_ang": 1.659, "bond_order": 0.71, "charge": -0.87, "hydrogen_bonds_accepted": 1, "angle_from_the_leaving_atom": 80}, {"atoms": "Si6–O9", "group": "OH", "length_ang": 1.676, "bond_order": 0.7, "charge": -0.93, "hydrogen_bonds_accepted": 0, "angle_from_the_leaving_atom": 176}, {"atoms": "Si6–O16", "group": "OH", "length_ang": 1.669, "bond_order": 0.68, "charge": -0.87, "hydrogen_bonds_accepted": 2, "angle_from_the_leaving_atom": 79}], "other_imaginary_modes_counted_as_real_per_cm": ["24i"]}, {"point": "the products' complex", "molecules": "2 SiH₄O₄ + C₂H₄O₂ + 3 H₂O", "free_energy_at_25_C_kJ_per_mol": {"ωB97M-V": 29.2, "PBE0-D3(BJ)": 20.2, "r²SCAN-D4": 19.7, "LC-ωPBE-D3(BJ)": 32.6, "ωB97M-V in C-PCM": 26.9}, "energy_without_thermal_terms_by_ωB97M-V_kJ_per_mol": -53.7, "centre": "Si6", "centre's_charge": 1.96, "centre's_neighbours": [{"atoms": "Si6–O5", "group": "OH(Si), which leaves", "length_ang": 4.89, "bond_order": 0, "charge": -0.94, "hydrogen_bonds_accepted": 0}, {"atoms": "Si6–O7", "group": "OH", "length_ang": 1.62, "bond_order": 0.79, "charge": -0.93, "hydrogen_bonds_accepted": 0}, {"atoms": "Si6–O8", "group": "OH", "length_ang": 1.642, "bond_order": 0.72, "charge": -0.89, "hydrogen_bonds_accepted": 1}, {"atoms": "Si6–O9", "group": "OH", "length_ang": 1.634, "bond_order": 0.73, "charge": -0.89, "hydrogen_bonds_accepted": 1}, {"atoms": "Si6–O17", "group": "OH", "length_ang": 1.641, "bond_order": 0.73, "charge": -0.89, "hydrogen_bonds_accepted": 1}]}], "barrier": {"at_25_C_kJ_per_mol": {"ωB97M-V": 90.8, "PBE0-D3(BJ)": 83.1, "r²SCAN-D4": 72.6, "LC-ωPBE-D3(BJ)": 89.5, "ωB97M-V in C-PCM": 92.7}, "range_over_the_methods_kJ_per_mol": 20.1, "that_range_as_percent_of_ωB97M-V's_barrier": 22, "by_ωB97M-V_it_runs": "from the separate reactants to saddle 2", "its_parts_by_ωB97M-V_kJ_per_mol": {"energy_in_a_vacuum": 0.6, "the_continuum": 3.2, "zero_point_energy": 13.9, "thermal_enthalpy": -12.9, "minus_T_times_entropy": 86.0}, "the_same_rise_by_the_structures'_B3LYP-D4_kJ_per_mol": 79.7}, "rates": [{"celsius": 25, "barrier_by_ωB97M-V_kJ_per_mol": 90.8, "log10_of_the_rate_per_second_with_1_mol_per_L_of_etchant": {"ωB97M-V": -3.1, "PBE0-D3(BJ)": -1.8, "r²SCAN-D4": 0.1, "LC-ωPBE-D3(BJ)": -2.9, "ωB97M-V in C-PCM": -3.4}, "log10_of_the_dilute_rate_constant_from_the_separate_reactants_by_ωB97M-V_L_per_mol_s": -3.1}, {"celsius": 80, "barrier_by_ωB97M-V_kJ_per_mol": 106.0, "log10_of_the_rate_per_second_with_1_mol_per_L_of_etchant": {"ωB97M-V": -2.8, "PBE0-D3(BJ)": -1.7, "r²SCAN-D4": 0.0, "LC-ωPBE-D3(BJ)": -2.6, "ωB97M-V in C-PCM": -3.1}}], "another_path": {"mechanism": "associative: the centre takes a new group, and the bond breaks afterwards", "points": ["the reactants' complex", "saddle 1", "intermediate 1", {"point": "saddle 4", "what": "Between the two ends of its descents, Si6–O5 breaks, H25 moves from O10 to O14 and H29 moves from O13 to O5.", "unstable_mode_per_cm": "569i", "that_mode_mostly_changes": ["O13–H29", "O5–H29"], "free_energy_at_25_C_kJ_per_mol": {"ωB97M-V": 90.9, "PBE0-D3(BJ)": 85.6, "r²SCAN-D4": 73.0, "LC-ωPBE-D3(BJ)": 92.2, "ωB97M-V in C-PCM": 94.6}, "energy_without_thermal_terms_by_ωB97M-V_kJ_per_mol": 1.2, "centre": "Si6", "centre's_charge": 1.87, "centre's_neighbours": [{"atoms": "Si6–O5", "group": "OH(Si), which leaves", "length_ang": 1.93, "bond_order": 0.38, "charge": -0.91, "hydrogen_bonds_accepted": 0}, {"atoms": "Si6–O7", "group": "OH", "length_ang": 1.659, "bond_order": 0.75, "charge": -0.92, "hydrogen_bonds_accepted": 0, "angle_from_the_leaving_atom": 89}, {"atoms": "Si6–O8", "group": "OH", "length_ang": 1.693, "bond_order": 0.65, "charge": -0.87, "hydrogen_bonds_accepted": 2, "angle_from_the_leaving_atom": 84}, {"atoms": "Si6–O9", "group": "OH", "length_ang": 1.716, "bond_order": 0.64, "charge": -0.95, "hydrogen_bonds_accepted": 0, "angle_from_the_leaving_atom": 176}, {"atoms": "Si6–O16", "group": "OH", "length_ang": 1.695, "bond_order": 0.64, "charge": -0.86, "hydrogen_bonds_accepted": 1, "angle_from_the_leaving_atom": 84}], "other_changing_bonds": [{"atoms": "O5–H29", "length_ang": 1.167, "bond_order": 0.45}, {"atoms": "O10–H25", "length_ang": 1.046, "bond_order": 0.61}, {"atoms": "O13–H29", "length_ang": 1.256, "bond_order": 0.38}, {"atoms": "O14–H25", "length_ang": 1.478, "bond_order": 0.21}]}, "the products' complex"], "barrier_at_25_C_kJ_per_mol": {"ωB97M-V": 90.9, "PBE0-D3(BJ)": 85.6, "r²SCAN-D4": 73.9, "LC-ωPBE-D3(BJ)": 92.2, "ωB97M-V in C-PCM": 94.6}}, "net_reaction": {"about": "That bond's reaction with the neutral reagent, between separate molecules in the continuum with no explicit water, each at 1 mol/L but for water, which is pure. Against eight measured equilibria, ωB97M-V's net reactions are 28 kJ/mol (109%) too favourable for the four in which HF replaces a borate's OH, and 6 (47%) off on average for the rest.", "smiles": "O + O[Si](O)(O)O[Si](O)(O)O >> O[Si](O)(O)O + O[Si](O)(O)O", "free_energy_at_25_C_kJ_per_mol": {"ωB97M-V": 0.0, "PBE0-D3(BJ)": 0.2, "r²SCAN-D4": -0.7, "LC-ωPBE-D3(BJ)": 1.8, "CCSD(T)": 1.7, "ωB97M-V in C-PCM": 1.0}, "energy_without_thermal_terms_by_ωB97M-V_kJ_per_mol": 18.4}, "other_saddles_or_held_points": {"about": "These are the structures' own B3LYP-D4 energies, with no thermal terms, above the reactants' complex. None is on the paths above.", "list": [{"between": ["the reactants' complex", "an adduct"], "is_a_saddle": true, "energy_kJ_per_mol": 67.4, "changing_bonds_ang": ["Si–O 2.30"]}, {"between": ["the products' complex", "an adduct"], "is_a_saddle": true, "energy_kJ_per_mol": 115.6, "changing_bonds_ang": ["O–Si 1.95", "O–H 1.12", "O–H 1.07", "O–H 1.32", "O–H 1.40"]}]}, "starts_in_the_search": 8706, "series": ["Si–OSi(OH)₃, with OH or F on the centre, in which what changes is the number of F groups on the centre", "Si(OH)–OSi(OH)₃, with OH or OSi(OH)₃ on the centre, in which what changes is the number of OSi(OH)₃ groups on the centre", "Si(OH)₃ bound to another Si through O, in which what changes is the group that leaves", "Si(OH)₃ bound to a glass's dopant through O, in which what changes is the group that leaves", "Si–OSi(OH)₃, with OH or CH₃ on the centre, in which what changes is the number of CH₃ groups on the centre", "M(OH)₃–OM(OH)₃, in which what changes is the element M", "M(OH)₃–OSi(OH)₃, in which what changes is the element M", "Si(OH)₃–OSi(OH)₃ with each etchant"], "structures_ang": {"the separate cluster": ["O -1.557 0.473 2.389", "Si -0.546 -0.387 1.442", "O -1.241 -1.705 0.764", "O 0.661 -0.760 2.476", "O -0.027 0.503 0.187", "Si 0.542 0.548 -1.333", "O -0.601 0.223 -2.450", "O 1.672 -0.627 -1.416", "O 1.112 2.045 -1.658", "H -2.380 0.815 2.008", "H -1.608 -2.391 1.341", "H 1.400 -1.299 2.157", "H -1.300 0.872 -2.620", "H 2.145 -0.771 -2.250", "H 1.728 2.463 -1.038"], "the reactants' complex": ["O 1.668 -2.055 1.932", "Si 0.364 -1.319 1.303", "O -0.773 -2.456 1.001", "O -0.164 -0.220 2.399", "O 0.751 -0.574 -0.097", "Si 1.435 0.674 -0.893", "O 0.986 2.092 -0.200", "O 3.051 0.506 -0.905", "O 0.919 0.704 -2.441", "O -1.728 2.533 -0.287", "C -1.958 -1.767 -2.540", "C -2.253 -0.686 -1.547", "O -1.970 0.531 -1.981", "O -2.681 -0.907 -0.415", "O -2.523 0.840 1.755", "O 3.930 -1.720 0.426", "O 1.351 2.111 2.453", "H 2.515 -1.995 1.426", "H -1.583 -2.141 0.552", "H -1.062 0.191 2.224", "H 1.158 2.193 0.779", "H 3.433 -0.293 -0.466", "H -0.046 0.730 -2.577", "H -1.997 3.408 -0.609", "H -0.740 2.531 -0.273", "H -2.501 -2.683 -2.280", "H -0.874 -1.969 -2.495", "H -2.197 -1.440 -3.561", "H -2.043 1.254 -1.278", "H -2.758 0.209 1.040", "H -2.278 1.637 1.238", "H 4.740 -1.581 0.944", "H 4.128 -2.473 -0.155", "H 0.805 1.307 2.615", "H 0.892 2.830 2.913"], "saddle 1": ["O 2.043 -0.965 -2.467", "Si 0.835 0.047 -2.926", "O 1.170 1.630 -2.598", "O 0.734 -0.056 -4.562", "O -0.519 -0.263 -2.146", "Si -1.702 0.266 -0.983", "O -1.039 1.819 -0.849", "O -1.183 -0.988 0.046", "O -2.923 -0.014 -2.105", "O 0.108 2.691 1.449", "C 3.313 -2.235 1.116", "C 1.893 -1.763 1.224", "O 1.237 -1.791 0.079", "O 1.378 -1.387 2.276", "O -2.643 0.485 2.770", "O -2.909 0.718 0.287", "O -0.248 0.644 3.067", "H 1.946 -1.333 -1.564", "H 1.924 2.077 -3.009", "H 0.782 -0.934 -4.969", "H -0.303 1.998 -1.464", "H -1.650 -1.087 0.887", "H -3.810 0.117 -1.741", "H -0.023 1.421 2.469", "H 1.026 2.886 1.204", "H 3.331 -3.254 0.701", "H 3.803 -2.215 2.096", "H 3.853 -1.583 0.411", "H 0.265 -1.462 0.142", "H -2.996 -0.379 3.039", "H -0.327 2.388 0.610", "H -2.789 0.579 1.733", "H -3.330 1.576 0.128", "H -1.492 0.502 2.938", "H 0.245 -0.135 2.710"], "intermediate 1": ["O -0.595 2.983 -0.878", "Si -0.349 1.412 -1.236", "O -1.463 0.948 -2.370", "O 1.123 1.243 -1.937", "O -0.425 0.461 0.078", "Si -1.781 -0.117 1.092", "O -1.126 0.791 2.359", "O -2.858 0.570 -0.015", "O -3.034 -0.697 2.165", "O 0.260 -2.379 -1.150", "C 4.107 -0.793 1.038", "C 2.753 -0.640 0.420", "O 1.859 -0.070 1.192", "O 2.499 -0.997 -0.741", "O -0.929 -1.592 -3.267", "O -1.201 -1.695 0.776", "O -0.306 3.327 1.780", "H -0.459 3.218 0.080", "H -2.329 0.814 -1.933", "H 1.613 0.422 -1.741", "H -1.633 0.713 3.180", "H -3.788 0.514 0.244", "H -3.690 -1.285 1.766", "H -0.197 -2.081 -2.027", "H 1.101 -1.846 -1.049", "H 4.605 0.191 1.014", "H 4.709 -1.513 0.471", "H 4.018 -1.096 2.090", "H 0.966 0.091 0.724", "H -1.141 -0.646 -3.072", "H -0.355 -1.577 -4.048", "H -0.357 -2.103 -0.352", "H -1.658 -2.407 1.246", "H -0.559 2.409 2.056", "H 0.621 3.427 2.047"], "saddle 2": ["O 0.930 2.638 -0.900", "Si -0.096 1.459 -1.331", "O -1.559 2.080 -1.714", "O 0.614 0.677 -2.574", "O -0.327 0.391 -0.070", "Si -1.883 -0.143 0.891", "O -2.624 -0.201 -0.628", "O -0.954 -1.495 1.289", "O -3.267 -0.575 1.810", "O 0.384 -2.582 -0.657", "C 4.182 -0.316 0.897", "C 2.774 -0.634 0.463", "O 1.828 0.028 0.999", "O 2.597 -1.513 -0.430", "O -1.102 -1.531 -2.549", "O -1.709 1.304 1.714", "O 0.206 3.270 1.615", "H 0.766 2.995 0.015", "H -2.290 1.450 -1.557", "H 0.147 -0.145 -2.837", "H -3.577 -0.378 -0.595", "H -1.367 -2.093 1.929", "H -3.675 -1.429 1.608", "H -0.125 -2.259 -1.465", "H 1.329 -2.070 -0.604", "H 4.545 0.520 0.276", "H 4.848 -1.175 0.743", "H 4.203 0.009 1.946", "H 0.638 0.125 0.426", "H -1.534 -2.068 -3.231", "H -1.818 -1.155 -1.985", "H -0.143 -2.239 0.138", "H -2.386 1.443 2.393", "H -0.468 2.556 1.728", "H 0.908 3.056 2.249"], "intermediate 2": ["O 0.924 2.670 -0.781", "Si -0.066 1.486 -1.266", "O -1.529 2.073 -1.686", "O 0.696 0.696 -2.468", "O -0.361 0.410 -0.013", "Si -2.037 -0.146 0.938", "O -2.650 -0.216 -0.627", "O -1.063 -1.420 1.406", "O -3.454 -0.563 1.783", "O 0.381 -2.670 -0.590", "C 4.337 -0.334 0.684", "C 2.907 -0.720 0.448", "O 1.962 -0.134 0.989", "O 2.745 -1.722 -0.380", "O -1.067 -1.428 -2.598", "O -1.890 1.341 1.677", "O 0.070 3.280 1.689", "H 0.712 3.021 0.128", "H -2.258 1.435 -1.549", "H 0.209 -0.108 -2.759", "H -3.604 -0.387 -0.667", "H -1.467 -2.013 2.056", "H -3.838 -1.432 1.598", "H -0.086 -2.330 -1.388", "H 1.763 -2.031 -0.470", "H 4.787 -0.028 -0.274", "H 4.901 -1.207 1.047", "H 4.402 0.488 1.406", "H 0.482 0.059 0.419", "H -1.510 -1.845 -3.352", "H -1.779 -1.092 -2.009", "H -0.137 -2.300 0.163", "H -2.598 1.527 2.313", "H -0.616 2.574 1.765", "H 0.728 3.066 2.368"], "saddle 3": ["O 0.663 2.290 -1.742", "Si -0.173 0.899 -1.679", "O -1.716 1.120 -2.175", "O 0.653 -0.160 -2.609", "O -0.295 0.329 -0.129", "Si -2.057 -0.100 1.183", "O -0.869 -0.986 1.920", "O -2.001 1.553 1.305", "O -3.310 -0.498 2.222", "O 0.722 -2.665 0.377", "C 4.482 0.279 0.502", "C 3.094 -0.287 0.540", "O 2.118 0.359 0.936", "O 3.001 -1.521 0.101", "O -0.905 -2.348 -1.839", "O -2.612 -0.680 -0.281", "O -0.331 3.598 0.407", "H 0.385 2.926 -1.031", "H -2.355 0.538 -1.715", "H 0.261 -1.061 -2.573", "H -1.154 -1.423 2.738", "H -2.626 1.924 1.947", "H -4.170 -0.071 2.096", "H 0.208 -2.671 -0.463", "H 2.052 -1.915 0.189", "H 4.790 0.382 -0.551", "H 5.187 -0.415 0.984", "H 4.513 1.260 0.990", "H 0.569 0.230 0.360", "H -1.326 -3.055 -2.351", "H -1.628 -1.896 -1.353", "H 0.179 -2.105 0.977", "H -3.506 -1.057 -0.242", "H -0.924 2.889 0.749", "H -0.919 4.343 0.211"], "the products' complex": ["O -1.877 1.101 2.335", "Si -2.196 1.960 0.991", "O -0.761 2.342 0.290", "O -2.912 3.375 1.395", "O -3.180 1.167 -0.045", "Si 1.242 0.194 -1.889", "O 2.502 -0.815 -2.038", "O -0.188 -0.419 -2.412", "O 1.057 0.499 -0.295", "O -0.495 3.477 -2.102", "C 2.740 -3.164 2.407", "C 2.481 -2.204 1.288", "O 1.669 -1.210 1.619", "O 2.970 -2.315 0.165", "O -2.161 -1.263 -0.700", "O -1.242 -1.473 1.908", "O 1.486 1.542 -2.793", "H -1.630 0.139 2.232", "H -0.753 2.823 -0.587", "H -3.806 3.356 1.767", "H 2.709 -1.383 -1.251", "H -0.332 -0.588 -3.356", "H 0.379 1.169 0.003", "H 0.186 2.886 -2.488", "H -1.267 3.384 -2.683", "H 3.203 -2.624 3.247", "H 3.394 -3.977 2.075", "H 1.781 -3.569 2.767", "H 1.501 -0.569 0.861", "H -2.714 -1.952 -1.100", "H -2.898 0.260 -0.329", "H -0.269 -1.530 1.899", "H -1.511 -1.532 0.963", "H -1.465 -1.050 -1.364", "H 2.359 1.964 -2.781"], "saddle 4": ["O 0.659 2.001 -1.997", "Si -0.382 0.763 -1.826", "O -1.882 1.235 -2.281", "O 0.211 -0.437 -2.761", "O -0.455 0.273 -0.244", "Si -1.941 0.099 0.975", "O -1.800 1.716 1.321", "O -2.753 -0.534 -0.368", "O -3.305 -0.134 1.989", "O 0.431 -2.612 0.310", "C 4.065 0.361 0.756", "C 2.697 -0.205 0.489", "O 1.696 0.528 0.823", "O 2.570 -1.332 -0.050", "O 0.610 3.070 0.523", "O -0.922 -0.995 1.775", "O -1.281 -2.506 -1.664", "H 0.704 2.607 -1.220", "H -2.584 0.704 -1.853", "H -0.229 -1.303 -2.620", "H -1.006 2.191 1.003", "H -3.683 -0.735 -0.181", "H -3.321 0.423 2.779", "H -0.155 -2.674 -0.512", "H 1.294 -2.068 0.083", "H 4.845 -0.396 0.615", "H 4.107 0.770 1.777", "H 4.237 1.198 0.060", "H 0.579 0.299 0.297", "H 0.873 3.927 0.890", "H 1.256 2.415 0.858", "H -0.096 -2.016 0.954", "H -1.337 -1.395 2.554", "H -1.729 -3.292 -2.013", "H -1.974 -1.945 -1.240"]}, "run_times": ["search by a learned potential (OrbMol-v2) plus a model of solvation (35 atoms): 756 s on 32 vCPUs (Intel Xeon).", "convergence of saddles, with the descents to their ends, by B3LYP-D4 in C-PCM water, in PySCF, 8 runs (35 atoms): 132 to 1,907 s each on 16 vCPUs (AMD EPYC).", "relaxation of the lowest candidates by B3LYP-D4 in C-PCM water, in PySCF, 5 runs (35 atoms): 76 to 855 s each on 16 vCPUs (AMD EPYC, Intel Xeon).", "vibrations by B3LYP-D4 in C-PCM water, in PySCF, 8 runs (35 atoms): 1,253 to 1,577 s each on 32 vCPUs (AMD EPYC, Intel Xeon).", "def2-TZVPD single points in PySCF, in four functionals in SMD water, and in ωB97M-V also in C-PCM and a vacuum, 9 runs (35 atoms): 1,106 to 1,313 s each on 8 vCPUs (AMD EPYC).", "search by a learned potential (OrbMol-v2) plus a model of solvation, 2 runs (15 to 20 atoms): 152 to 767 s each on 16 vCPUs (AMD EPYC).", "relaxation of the lowest candidates by B3LYP-D4 in C-PCM water, in PySCF (15 atoms): 308 s on 8 vCPUs (Intel Xeon).", "vibrations by B3LYP-D4 in C-PCM water, in PySCF, 2 runs (15 to 20 atoms): 172 to 231 s each on 16 vCPUs (AMD EPYC).", "relaxation of the lowest candidates by B3LYP-D4 in C-PCM water, in PySCF, 3 runs (3 to 20 atoms): 17 to 275 s each on 4 vCPUs (AMD EPYC, Intel Xeon).", "search by a learned potential (OrbMol-v2) plus a model of solvation, 2 runs (3 to 9 atoms): 10 to 208 s each on 4 vCPUs (AMD EPYC).", "vibrations by B3LYP-D4 in C-PCM water, in PySCF, 2 runs (3 to 9 atoms): 7 to 62 s each on 4 vCPUs (AMD EPYC).", "def2-TZVPD single points in PySCF, in four functionals in SMD water, and in ωB97M-V also in C-PCM and a vacuum, 4 runs (3 to 20 atoms): 18 to 510 s each on 4 vCPUs (AMD EPYC, Intel Xeon)."]}